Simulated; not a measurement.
{"formula": "Sr3IO6", "space_group": "R-3", "property": "effective masses", "method": {"name": "r²SCAN without spin–orbit coupling or phonons, as the bare bands' conductivity masses, averaged over each edge's carriers at 300 K", "program": "The DFT code and BoltzTraP2 26.3.1", "known_error": "We have no test on bands as narrow as its holes', whose masses depend strongly on the functional, and whose real carriers often hop as small polarons, while in our tests the electrons' masses of 12 semiconductors were 8% off HSE06's."}, "notes": ["A carrier's mass is the harmonic mean over directions.", "The distance to the next band is the least at one k-point, among the states within 0.1 eV of the edge.", "A density-of-states mass gives the effective density of states at 300 K, and can lie under the conductivity mass where a band isn't parabolic.", "Coordinates of k are in the reciprocal axes of the conventional cell.", "The remaining notes are on the crystal's structure and ground state.", "The gap in r²SCAN is typically 20 to 30% too narrow, by our tests."], "values": {"electron_mass_mₑ": 1.3, "electron_masses_by_direction_mₑ": {"in the ab plane": 1.4, "along c": 1.2}, "electron_density_of_states_mass_mₑ": 1.2, "effective_density_of_conduction_states_at_300_K_per_cm3": 3.4e+19, "conduction_bottom_at": "Γ", "distance_to_the_next_conduction_band_eV": 1.48, "hole_mass_mₑ": 3.1, "hole_masses_by_direction_mₑ": {"in the ab plane": 3.0, "along c": 3.1}, "hole_density_of_states_mass_mₑ": 2.7, "effective_density_of_valence_states_at_300_K_per_cm3": 1.1e+20, "valence_top_at": "zone-boundary point k = (0, 1, 0.5)", "distance_to_the_next_valence_band_eV": 1.58}, "structure": {"cell": {"a": 9.966, "c": 11.683}, "sites": [["Sr", "18f", 0.0397, 0.2737, 0.2093], ["I", "3a", 0, 0, 0], ["I", "3b", 0, 0, 0.5], ["O", "18f", 0.0244, 0.1645, 0.9046], ["O", "18f", 0.0275, 0.195, 0.4059]], "relaxed_in": "r²SCAN", "starting_structure": "a calculated one from the Alexandria database"}, "ground_state": {"method": "r²SCAN", "program": "dft", "energy_above_hull_meV_per_atom": 96, "magnetic_order": "none"}, "run_times": {"this_property": ["r²SCAN single point with band energies, 5 runs (20 atoms, 32 k-points): from 7 s (bands at 35 k-points) to 20 s (bands at 320 k-points) on 16 vCPUs, summing to 63 s.", "BoltzTraP2, band interpolation and Boltzmann transport (20 atoms, 2 bands, 304 irreducible k-points): 3 s on 4 vCPUs (AMD EPYC).", "Together these used 17 vCPU-minutes."]}}